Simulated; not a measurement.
{"material": "amorphous SiO₂/largely crystalline HfO₂ with an oxide layer of 75% P and 25% La", "family": "dipole layers between amorphous silica and largely crystalline hafnia", "design": {"dopant": "La", "codopant": "P", "share": 75}, "added_cations_1e14_per_cm2": {"La": 1.81, "P": 5.44}, "method": "Learned potentials made this structure. NEP89 quenched the two films, and PET-MAD relaxed them, and then, with every mass set to 25 u, melted the middle of the stack at 5000 K, held it at 3200 K for 4.5 ps, cooled it to 1400 K in 9 ps and then to 100 K, and relaxed it. r²SCAN at 500 eV (PAW, Γ point, dipole correction) then relaxed it for up to 12 steps, towards 0.12 eV/Å. Atoms tagged 0 stayed where the potentials put them, and those tagged 2 moved as one body. The undoped stacks' and crystalline oxides' values were calculated beforehand in the DFT code, with the same PAW files. A threshold shift is the vacuum step of a blank, which is the same stack with a layer of HfO₂, less this stack's. In trials with P alone, no chain of bonds joined the silica to the hafnia in 3 of 16 cells. The shift of such a cell is that of two separate faces with the oxide between them, and not of a bonded gate stack.", "check_against_measurements": "This method missed its check: for six elements, differences between mean shifts were 0.32 V off, where 0.25 was allowed and predicting no change gives 0.44. That supports a large change's direction, and not its size. The other quantities are unchecked. No measured shift was compared for P.", "limits": "There is no silicon channel, gate metal or fixed charge, and the layer was put at the interface by hand. The potentials have no explicit long-range electrostatics. PET-MAD's energies favour large dipoles more than r²SCAN's do, so it probably exaggerates differences between layers. The slab's free faces can set its gap. The melt's height is fixed by an assumed volume for each oxide, which the added thickness mostly repeats.", "note": "This is one small glass. Its step scatters from glass to glass by 0.6 to 1.2 V, depending on the layer, so only the mean of many is a prediction. A state's shares are as the DFT code divides it among the atoms, and another division would give other shares.", "zero_of_the_shifts": "The blank only adds HfO₂ to HfO₂, which should shift nothing, yet its vacuum step lies 0.26 ± 0.05 V from that of the stack with no layer, for an unknown cause. So the zero of these shifts is unsure by about that much, and those from the blank were mostly more negative than the measured ones.", "threshold_shift_of_all_cells_V": {"mean": -0.51, "standard_error": 0.103, "cells": 127, "mean_from_the_stack_with_no_layer": -0.246}, "left_out_of_the_mean_because": "the gap was under 0.2 eV", "r2SCAN": {"vacuum_step_hafnia_less_silica_eV": -1.824, "slab_gap_eV": 0.002, "highest_filled_state_shares": {"Si": 0.02, "O": 0.97, "Hf": 0.01, "P": 0.0, "La": 0.0}, "lowest_empty_state_shares": {"Si": 0.01, "O": 0.96, "Hf": 0.02, "P": 0.01, "La": 0.0}, "threshold_shift_V": 0.208, "largest_force_left_eV_per_angstrom": 0.09, "dopants": {"La": {"effective_coordination_number": 5.31, "oxygen_bond_angstrom": 2.45, "share_of_its_oxygens_on_Si": 0.33, "share_of_its_oxygens_on_Hf": 0.25}, "P": {"effective_coordination_number": 3.64, "oxygen_bond_angstrom": 1.537, "share_of_its_oxygens_on_Si": 0.0, "share_of_its_oxygens_on_Hf": 0.77}}, "Si_O_Si_bridges": 47, "oxygens_on_one_Si": 3, "O_O_bonds": 0}, "structure_from_the_learned_potentials": {"cell_angstrom": [10.5, 10.5, 30.0], "elements": "Si O Si O O O O O O Si O O O O Si Si O Si O Si O O O O Si O Si Si O O Si O O Si Si Si O O O Si O Si O O O Si Si Si Si O O O O O O O O O O O Si Si O O Si O O Si O O O O Hf O O O O O O O O O O O Hf Hf Hf O Hf O O O O O Hf Hf O O Hf O Hf O O O Hf O O O O Hf Hf O O Hf O O O O Hf Hf O O Hf Hf O O Hf O O Hf O O O Hf Hf O O O Hf O Hf O Hf O P O O O O O P P O O O O La P P O O O P O O O O La O O", "tags": "11101010110010101110000110000110000010011010110111100110111000100001110011112122211211121222111221212222121122212221211121121112211112211221222211111111111111111111111111", "positions_angstrom": [[5.091, 9.64, 11.45], [10.314, 0.835, 10.105], [2.35, 8.702, 11.634], [9.895, 1.526, 6.094], [6.206, 2.742, 12.215], [2.95, 8.216, 5.371], [3.911, 8.72, 12.229], [3.954, 6.67, 8.796], [8.548, 1.652, 11.828], [9.021, 0.373, 10.958], [7.539, 0.433, 5.325], [5.524, 9.154, 5.296], [1.55, 7.245, 11.629], [8.316, 4.594, 7.737], [8.017, 8.542, 12.582], [4.426, 3.384, 8.619], [3.668, 2.181, 12.49], [7.247, 4.402, 8.939], [1.992, 2.13, 10.426], [0.412, 2.685, 6.636], [1.203, 8.597, 7.283], [1.874, 0.763, 8.261], [1.94, 2.366, 6.22], [7.464, 5.663, 9.957], [8.458, 5.703, 11.261], [10.326, 4.081, 6.072], [7.068, 9.426, 5.767], [8.041, 10.284, 8.366], [0.317, 2.795, 8.265], [5.298, 8.784, 10.004], [3.518, 1.842, 10.915], [9.375, 7.399, 7.317], [2.1, 6.208, 6.866], [9.219, 7.242, 5.699], [4.06, 9.236, 6.026], [2.875, 1.327, 7.071], [2.034, 5.087, 15.129], [3.12, 4.274, 8.291], [8.546, 5.795, 5.374], [7.613, 2.942, 11.511], [6.458, 8.747, 12.172], [1.636, 7.568, 6.093], [8.261, 6.998, 12.158], [5.764, 4.244, 8.266], [7.53, 3.109, 9.893], [5.156, 1.823, 13.049], [8.265, 1.59, 6.202], [4.048, 8.311, 9.096], [0.63, 6.756, 10.407], [4.443, 2.955, 10.152], [7.82, 10.378, 9.942], [0.289, 7.352, 5.166], [3.415, 0.221, 6.027], [10.007, 5.7, 10.853], [2.7, 8.742, 9.955], [9.588, 9.929, 8.03], [8.226, 4.328, 12.112], [4.178, 0.39, 10.652], [9.134, 9.576, 11.916], [7.849, 1.303, 7.781], [10.303, 8.498, 8.08], [2.657, 5.803, 8.34], [1.447, 5.887, 9.348], [7.112, 9.356, 7.399], [8.732, 4.411, 6.193], [4.313, 8.902, 7.577], [8.168, 8.371, 5.165], [0.954, 1.644, 9.284], [1.435, 9.683, 12.492], [10.432, 8.013, 9.615], [4.19, 2.051, 7.717], [7.878, 3.098, 5.7], [3.031, 8.452, 17.884], [5.972, 6.884, 19.592], [2.528, 7.189, 19.548], [7.587, 7.839, 17.006], [0.715, 4.307, 24.834], [2.815, 3.584, 17.334], [4.217, 4.308, 24.834], [0.716, 9.557, 24.834], [9.468, 1.898, 22.825], [1.982, 3.379, 20.292], [8.11, 8.513, 20.954], [7.717, 9.556, 24.834], [6.565, 9.528, 17.733], [5.971, 5.082, 20.443], [6.029, 8.29, 20.924], [4.218, 9.556, 24.834], [2.458, 5.247, 20.378], [5.967, 9.874, 23.015], [5.965, 1.9, 22.825], [9.468, 9.873, 23.014], [2.245, 9.816, 16.533], [4.143, 0.998, 16.741], [1.418, 3.352, 15.915], [2.466, 8.406, 24.405], [4.213, 7.116, 24.772], [2.746, 9.799, 19.414], [9.468, 3.156, 24.407], [6.511, 10.347, 15.895], [4.217, 5.741, 23.304], [7.719, 4.307, 24.835], [7.719, 7.115, 24.775], [4.218, 1.866, 24.781], [9.409, 6.936, 20.683], [2.466, 4.625, 23.016], [4.2, 0.899, 21.169], [0.065, 2.975, 17.378], [9.468, 4.62, 23.012], [5.967, 3.156, 24.408], [9.468, 8.405, 24.406], [7.708, 0.621, 21.137], [0.717, 7.114, 24.778], [4.218, 0.494, 23.309], [2.461, 7.152, 22.821], [4.197, 5.501, 21.311], [0.718, 1.866, 24.78], [0.841, 0.402, 21.155], [6.112, 1.787, 16.314], [2.292, 8.683, 20.954], [2.469, 1.904, 22.826], [8.298, 8.71, 14.144], [9.388, 10.2, 20.4], [2.467, 3.158, 24.409], [4.163, 8.56, 21.479], [0.655, 5.838, 21.147], [2.419, 1.46, 20.236], [5.968, 4.624, 23.016], [5.968, 7.149, 22.823], [5.988, 1.346, 20.192], [0.17, 8.533, 20.577], [6.618, 1.093, 18.203], [5.845, 9.76, 19.627], [7.718, 0.491, 23.307], [0.716, 5.743, 23.305], [9.575, 1.237, 19.03], [7.767, 5.723, 21.205], [7.717, 1.865, 24.776], [0.718, 0.493, 23.308], [3.829, 6.884, 14.753], [7.719, 5.74, 23.305], [9.47, 7.149, 22.823], [5.967, 8.406, 24.404], [2.468, 9.877, 23.017], [8.734, 3.96, 15.234], [3.657, 10.247, 14.598], [8.688, 9.317, 18.511], [10.217, 0.614, 16.626], [4.166, 4.745, 19.017], [5.335, 3.48, 17.228], [3.086, 0.426, 15.82], [4.115, 3.479, 18.127], [10.108, 8.169, 16.693], [4.837, 8.6, 17.21], [2.109, 1.562, 15.354], [10.123, 3.5, 14.795], [0.132, 9.384, 14.614], [8.978, 7.995, 17.65], [0.037, 1.456, 17.839], [9.246, 6.846, 18.659], [7.878, 2.789, 15.684], [6.452, 3.262, 20.072], [2.42, 6.599, 15.268], [1.368, 7.457, 14.579], [5.525, 0.268, 12.713], [2.383, 6.883, 16.803], [4.115, 2.236, 19.052], [5.366, 8.712, 14.491], [5.3, 2.21, 14.571], [1.453, 1.25, 18.422]]}, "structure_after_r2SCAN": {"cell_angstrom": [10.5, 10.5, 30.0], "elements": "Si O Si O O O O O O Si O O O O Si Si O Si O Si O O O O Si O Si Si O O Si O O Si Si Si O O O Si O Si O O O Si Si Si Si O O O O O O O O O O O Si Si O O Si O O Si O O O O Hf O O O O O O O O O O O Hf Hf Hf O Hf O O O O O Hf Hf O O Hf O Hf O O O Hf O O O O Hf Hf O O Hf O O O O Hf Hf O O Hf Hf O O Hf O O Hf O O O Hf Hf O O O Hf O Hf O Hf O P O O O O O P P O O O O La P P O O O P O O O O La O O", "tags": "11101010110010101110000110000110000010011010110111100110111000100001110011112122211211121222111221212222121122212221211121121112211112211221222211111111111111111111111111", "positions_angstrom": [[5.035, 9.706, 11.468], [10.313, 0.831, 10.122], [2.335, 8.73, 11.449], [9.895, 1.526, 6.094], [6.205, 2.674, 12.288], [2.95, 8.216, 5.371], [3.807, 8.787, 12.218], [3.954, 6.67, 8.796], [8.55, 1.704, 11.82], [9.014, 0.398, 10.978], [7.539, 0.433, 5.325], [5.524, 9.154, 5.296], [1.488, 7.344, 11.626], [8.316, 4.594, 7.737], [7.918, 8.61, 12.636], [4.426, 3.384, 8.619], [3.608, 2.267, 12.491], [7.241, 4.424, 8.932], [1.985, 2.152, 10.411], [0.412, 2.685, 6.636], [1.203, 8.597, 7.283], [1.874, 0.763, 8.261], [1.94, 2.366, 6.22], [7.449, 5.702, 9.946], [8.39, 5.76, 11.282], [10.326, 4.081, 6.072], [7.068, 9.426, 5.767], [8.041, 10.284, 8.366], [0.317, 2.795, 8.265], [5.256, 8.8, 10.048], [3.501, 1.904, 10.916], [9.375, 7.399, 7.317], [2.1, 6.208, 6.866], [9.219, 7.242, 5.699], [4.06, 9.236, 6.026], [2.875, 1.327, 7.071], [1.636, 5.29, 15.283], [3.12, 4.274, 8.291], [8.546, 5.795, 5.374], [7.576, 2.974, 11.527], [6.38, 8.906, 12.205], [1.636, 7.568, 6.093], [8.142, 7.077, 12.165], [5.764, 4.244, 8.266], [7.485, 3.142, 9.918], [5.057, 1.895, 13.124], [8.265, 1.59, 6.202], [4.08, 8.296, 9.059], [0.582, 6.761, 10.404], [4.445, 2.992, 10.166], [7.832, 10.371, 9.957], [0.289, 7.352, 5.166], [3.415, 0.221, 6.027], [9.959, 5.751, 10.931], [2.699, 8.74, 9.844], [9.588, 9.929, 8.03], [8.126, 4.388, 12.131], [4.206, 0.455, 10.679], [9.078, 9.641, 12.026], [7.849, 1.303, 7.781], [10.303, 8.498, 8.08], [2.657, 5.803, 8.34], [1.466, 5.902, 9.395], [7.112, 9.356, 7.399], [8.732, 4.411, 6.193], [4.313, 8.902, 7.577], [8.168, 8.371, 5.165], [0.946, 1.644, 9.276], [1.486, 9.918, 12.116], [10.41, 8.024, 9.623], [4.19, 2.051, 7.717], [7.878, 3.098, 5.7], [2.571, 8.652, 18.068], [5.516, 7.118, 19.799], [2.043, 7.4, 19.736], [7.132, 8.034, 17.186], [0.244, 4.536, 25.045], [2.369, 3.747, 17.49], [3.745, 4.536, 25.045], [0.245, 9.785, 25.046], [8.997, 2.126, 23.036], [1.52, 3.595, 20.449], [7.655, 8.726, 21.203], [7.245, 9.784, 25.045], [6.092, 9.723, 17.952], [5.497, 5.296, 20.626], [5.599, 8.503, 21.144], [3.746, 9.784, 25.045], [2.0, 5.462, 20.574], [5.496, 10.102, 23.226], [5.494, 2.128, 23.036], [8.996, 10.101, 23.225], [1.833, 10.032, 16.688], [3.73, 1.223, 16.81], [1.001, 3.54, 16.06], [1.995, 8.634, 24.616], [3.742, 7.344, 24.983], [2.304, 10.004, 19.637], [8.996, 3.385, 24.618], [6.11, 10.511, 16.095], [3.746, 5.969, 23.515], [7.248, 4.535, 25.046], [7.248, 7.343, 24.986], [3.747, 2.094, 24.993], [8.938, 7.116, 20.922], [1.995, 4.853, 23.227], [3.748, 1.134, 21.387], [-0.335, 3.098, 17.54], [8.996, 4.849, 23.223], [5.496, 3.384, 24.619], [8.996, 8.633, 24.617], [7.241, 0.84, 21.341], [0.246, 7.343, 24.99], [3.747, 0.722, 23.52], [1.99, 7.38, 23.032], [3.73, 5.718, 21.508], [0.246, 2.094, 24.991], [0.394, 0.586, 21.366], [5.706, 1.982, 16.488], [1.763, 8.89, 21.155], [1.997, 2.132, 23.038], [8.047, 8.778, 14.228], [8.921, 10.406, 20.635], [1.996, 3.386, 24.62], [3.676, 8.777, 21.657], [0.201, 6.067, 21.364], [1.982, 1.684, 20.478], [5.497, 4.852, 23.228], [5.496, 7.377, 23.034], [5.537, 1.564, 20.384], [-0.315, 8.729, 20.73], [6.161, 1.272, 18.391], [5.373, 9.97, 19.854], [7.247, 0.719, 23.518], [0.245, 5.971, 23.516], [9.143, 1.422, 19.239], [7.282, 5.944, 21.42], [7.246, 2.093, 24.988], [0.247, 0.722, 23.519], [3.404, 7.123, 14.887], [7.248, 5.968, 23.516], [8.999, 7.377, 23.034], [5.496, 8.634, 24.616], [1.997, 10.105, 23.228], [8.23, 4.091, 15.253], [3.246, 10.398, 14.713], [8.187, 9.485, 18.756], [9.781, 0.725, 16.88], [3.698, 4.931, 19.192], [4.882, 3.655, 17.401], [2.675, 0.61, 15.914], [3.662, 3.658, 18.305], [9.673, 8.307, 17.036], [4.366, 8.821, 17.418], [1.668, 1.739, 15.463], [9.693, 3.74, 14.988], [-0.392, 9.527, 15.115], [8.47, 8.154, 17.927], [-0.387, 1.619, 18.061], [8.691, 6.991, 18.909], [7.538, 2.942, 15.971], [5.991, 3.481, 20.24], [2.011, 6.806, 15.414], [0.941, 7.669, 14.744], [5.29, 0.286, 12.894], [1.968, 7.098, 16.949], [3.65, 2.412, 19.225], [5.06, 8.906, 14.609], [5.134, 2.334, 14.64], [1.03, 1.408, 18.637]]}, "run_times": ["melt and quench of 2 cells with the learned potential PET-MAD, 64 runs (170 atoms): 2,454 to 5,757 s each on 4 vCPUs (AMD EPYC, Intel Xeon).", "r²SCAN relaxation, 128 runs (170 atoms): 108 to 1,222 s each on 16 vCPUs (AMD EPYC, Intel Xeon).", "HSE06 single point, 4 runs (170 atoms): 408 to 921 s each on 16 vCPUs (AMD EPYC, Intel Xeon)."]}